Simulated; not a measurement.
{"formula": "K3Ce2YS6", "space_group": "C2/m", "property": "relaxed structure and formation energy", "method": {"name": "r²SCAN+rVV10", "program": "dft", "known_error": "On compounds with a large volume per atom in our tests, it missed measured formation enthalpies by 0.06 eV per atom and volumes by 1.7% on average. Its competing phases and elements may have used any of our builds. Put on one zero, their energies agreed within 0.13 meV per atom in nine of ten, but about one magnetic run in fifty ended in another state."}, "notes": ["A learned potential took the relaxation's first steps, and DFT finished it. No distortion of lower symmetry was looked for, except any that an order of spins or orbitals brings, so the crystal may be unstable against one.", "The hull is built from a list of measured and predicted phases of these elements, in the same method. Most of those were relaxed by a learned potential and then loosely by DFT, which in a few left the potential's cell as it was.", "In our tests the cohesive energies of 22 transition metals missed by 0.4 eV per atom on average, and a compound carries its elements' errors in proportion.", "A label such as K1 counts that element's sites, in the structure's order.", "The formation energy is relative to bcc K, fcc Ce, hcp Y (ferromagnetic in r²SCAN+rVV10, unlike the real metal; the moments lower that metal by about 40 meV per Y atom) and orthorhombic S₈.", "Our list of phases has no other structure of this formula, so none was compared.", "r²SCAN leaves the 4f electron of trivalent Ce at the Fermi level, which can make an insulator a metal. A partly filled 4f shell has several states in r²SCAN, and a calculation can end in one that is up to 0.1 eV per atom above the lowest.", "Beside the open 4f shell of trivalent Ce, Eu or Yb, the gap in r²SCAN+rVV10 usually opens at the 4f levels, and was 4 to 8 times too narrow in our tests on five oxides.", "r²SCAN+rVV10 can choose the wrong magnetic order, or give one to a crystal that really has none.", "The moment on Ce is the spin alone, without the orbital moment, which opposes the spin and is usually larger."], "caution": "Some of these results are doubtful; see the notes after them.", "structure": {"cell": {"a": 7.197, "b": 12.466, "c": 7.647, "beta": 108.3}, "sites": [["K", "2a", 0, 0, 0], ["K", "4g", 0, 0.3322, 0], ["Ce", "4h", 0, 0.1666, 0.5], ["Y", "2d", 0, 0.5, 0.5], ["S", "4i", 0.2456, 0, 0.7081], ["S", "8j", 0.2313, 0.3381, 0.708]], "relaxed_in": "r²SCAN+rVV10", "before_relaxation": {"source": "a calculated one from the Alexandria database", "space_group": "C2/m", "cell": {"a": 7.216, "b": 12.498, "c": 7.745, "beta": 108.1}, "sites": [["K", "2a", 0, 0, 0], ["K", "4g", 0, 0.3331, 0], ["Ce", "4h", 0, 0.1666, 0.5], ["Y", "2d", 0, 0.5, 0.5], ["S", "4i", 0.2423, 0, 0.7046], ["S", "8j", 0.2312, 0.337, 0.7048]]}}, "values": {"formation_energy_eV_per_atom": -2.16, "energy_above_hull_meV_per_atom": 4, "cohesive_energy_eV_per_atom": 5.02, "band_gap_eV": 0.76, "gap_is_direct": false, "least_direct_gap_eV": 0.8, "density_g_per_cm3": 3.46, "volume_Å3_per_atom": 27.14, "magnetic_order": "ferromagnetic", "kind_of_order_is_decided_in_this_method": false, "net_moment_μB_per_formula_unit": 2.0, "dimensions_of_bonding": 3, "is_polar": false, "nearest_neighbours_Å": {"Y–S": 2.78, "Ce–S": 2.86, "K–S": 3.18}, "neighbours": {"K1": "6 S (4 at 3.18 and 2 at 3.25 Å) [KS₆ octahedron, angles 79 to 101°]", "K2": "6 S (2 at 3.18, 2 at 3.19 and 2 at 3.24 Å) [KS₆ octahedron, angles 79 to 100°]", "Ce": "6 S (4 at 2.86 and 2 at 2.87 Å) [CeS₆ octahedron, angles 83 to 95°]", "Y": "6 S at 2.78 Å [YS₆ octahedron, angles 87 to 93°]", "S1": "1 Y at 2.78 Å, 2 Ce at 2.86 Å and 3 K (2 at 3.19 and 1 at 3.25 Å)", "S2": "1 Y at 2.78 Å, 2 Ce at 2.86 and 2.87 Å and 3 K (2 at 3.18 and 1 at 3.24 Å)"}, "lowest_mixture_of_other_formulas": [{"formula": "KCeS2", "space_group": "R-3m", "share_of_atoms": 0.667, "formation_energy_eV_per_atom": -2.144, "structure_is_from": "the Materials Project"}, {"formula": "KYS2", "space_group": "R-3m", "share_of_atoms": 0.333, "formation_energy_eV_per_atom": -2.206, "structure_is_from": "the Materials Project"}], "energy_above_that_mixture_meV_per_atom": 4}, "notes_on_the_results": {"notes": ["The lowest orders that were compared lie within 1 meV per magnetic atom of each other, so in this method the crystal would order only below about 10 K, if at all, unless other pairs of spins couple more strongly.", "Through its 6 S, Ce shares edges with 3 Ce and 3 Y. Through its 6 S, Y shares edges with 6 Ce. That count leaves out K.", "The magnetic order is undecided, since the lowest states are too close to rank with confidence.", "The gap depends on the order: in r²SCAN+rVV10 and on the same k-points, another state, with opposed spins and no net moment, has a gap that is 0.10 eV wider.", "The band gap is indirect, from Γ to the zone-boundary point k = (0, 1, 0). Both edges of the gap belong to the majority spin. The least direct gap within one spin lies at the zone-boundary point k = (0, 1, 0). Here k is in the reciprocal axes of the conventional cell."]}, "run_times": {"relaxation_and_ground_state": ["The learned potential PET-MAD, first guess at the structure, which DFT may not use (12 atoms): 12 s on 4 vCPUs (AMD EPYC).", "r²SCAN+rVV10 single point (12 atoms, 30 k-points, spin-polarised): 2.1 min on 4 vCPUs (Intel Xeon).", "r²SCAN+rVV10 single point, 10 runs (spin-polarised): from 14 s (12 atoms, 4×4×4 k-mesh, light settings) to 83 s (12 atoms, 120 k-points) on 16 vCPUs, summing to 6.2 min.", "r²SCAN+rVV10 relaxation (12 atoms, 63 k-points, spin-polarised, 6 steps): 63 s on 16 vCPUs (AMD EPYC).", "r²SCAN+rVV10 single point (12 atoms, 4×4×4 k-mesh, light settings): 10 s on 4 vCPUs (Intel Xeon).", "r²SCAN+rVV10 single point, 5 runs (24 atoms, 32 k-points, spin-polarised, light settings): 17 s to 1.8 min each on 16 vCPUs, summing to 3.7 min.", "r²SCAN+rVV10 single point with band energies, 2 runs (12 atoms, 120 k-points, spin-polarised): 33 s (bands at 129 k-points) and 40 s (bands at 24 k-points) on 16 vCPUs.", "Together these used 3.4 vCPU-hours."]}}